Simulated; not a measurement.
{"property": "capture of carriers at a defect's level", "host": "4H-SiC", "formula": "SiC", "space_group": "P6_3mc", "defect": "N on a site of C next to an interstitial O", "symbol": "N_C–O_i", "level": "(0/-1)", "lies_on": "the quasi-cubic site of C", "method": "Every value is calculated by DFT, and not measured, in our plane-wave PAW DFT code. Each is under its method's name: the screened hybrid HSE06; DD-r²SCAN, which is r²SCAN with a share of 1/ε∞ = 0.151 of unscreened exact exchange; the middle-range hybrid HISS; or plain r²SCAN, whose gap is too narrow. The cell has 160 sites, on r²SCAN's lattice, with a shifted 2×2×2 k-mesh and smooth cutoffs centred on 510 eV (HSE06 and HISS) and 540 eV (DD-r²SCAN and r²SCAN). Each charge's start came from a search of many sites, shapes and spins in r²SCAN and HSE06, on an earlier build. HSE06 relaxed those starts. To find two states that a downhill path joins, one charge's structure is then given the other charge and relaxed. Each method relaxed both states at those spins, and followed each along the line through the minima, with closed shells kept unpolarised. Lower electronic states were searched for at both minima's structures, and not at the other points. The points take a looser SCF tolerance than the default, which moved a test's energy by under 0.2 meV. Where the carrier leaves its orbital on the defect, the difference of the two curves is extended as a straight line. Levels have Kumagai and Oba's correction (Phys. Rev. B 89, 195205), and count from that method's own band edges. The ions beyond the cell are added, as a second vibration that a point charge displaces, to the relaxation energies, Huang–Rhys factors, light, barriers and cross-sections. Cross-sections follow Alkauskas, Yan and Van de Walle (Phys. Rev. B 90, 075202), on each method's anharmonic curves. All take HSE06's electron–phonon coupling with the bands within 26 meV of the edge, uncorrected for the cell's charge, and a point charge's Sommerfeld factor at HSE06's harmonic mean mass. That analysis is by our own code. There is no spin–orbit coupling, dispersion term, vibrational entropy or narrowing of the gap by vibrations.", "lab_check": {"result": "This kind missed most of the marks that were set before it was compared with measurements. Only its levels passed. The figures are HSE06's, mostly for Si, Ge and GaN, and no gate oxide or silicon nitride was checked.", "levels": "Passed in HSE06 and DD-r²SCAN, and missed in the other two. 55 of 57 were found, and missed by 0.13 eV on average (10% of the gap), and by up to 0.67. DD-r²SCAN's missed by 0.13, HISS's by 0.18 and r²SCAN's by 0.28. Differences within a host missed by 0.14 eV, which is 90% of their mean size, though those over 0.2 eV had the right sign in 93% of pairs. The only three in oxides (Ga₂O₃ and ZnO) were all about 0.4 eV too shallow (34 to 71% of their depth). HSE06's gaps of GaN and AlN are 8% too narrow, and the other hybrids' 5 to 16% too wide. Oxides' gaps may be further off.", "relaxation_energies": "Missed. 20 were too large by 0.17 eV on average (53% of the measured mean), as an offset and not a factor, and the other hybrids' were larger still. In GaN about 0.07 eV of that comes from how the measured ones are defined. Changes within a host were good to 28%, and those over 0.1 eV had the right sign in 96% of pairs. Ten phonon energies were 37% too low, largely as they leave out the ions beyond the cell.", "light": "Missed. All 16 energies were too low, by 0.45 eV on average (17%; DD-r²SCAN's missed by 12% and HISS's by 11%) and by up to 1.3 in ZnO, though changes over 0.2 eV within a host all had the right sign. Ten widths in GaN were within 11% on average, but their order was unreliable.", "cross_sections": "Missed badly. 30 of 44 got a value. The 16 that release under three times their relaxation energy were off by a median factor of 10, and by up to 10⁵. The other 14 were off by a median factor of about 6,000, and by up to 10¹⁰ or more, nearly all too low, as were all 7 at attractive centres.", "barriers": "Missed. The cross-sections' own had a value for only 11, which missed by 0.02 eV on average, or as much as their size. Of the 16 classical barriers on the curves, 8 were under 0.1 eV, and the rest were 0.12 to 2.3 eV. So a high barrier or a small cross-section here doesn't show that the real capture is slow."}, "known_error": "A random sample, of 69 levels of 25 defects, was repeated in HSE06 in a cell about twice as large, at one k-point. In gaps over 2 eV the levels moved by 0.3% of the gap on average, the relaxation energies by 1.5% of their mean and the barriers by 5% of theirs. In narrower gaps those were 1.3%, 7% and 27%, the last mostly in a few cases. Cross-sections typically moved under twofold, but at worst by over 10⁵ (in Ge). By the later, fuller set of those repeats, about one in nine distances between the minima, and one in seven Huang–Rhys factors, moved by 10% or more. Searching 26 crossings in all coordinates changed their barriers by about 20% of their mean, and lowered 5 by over 0.1 eV. In a small cell, VASP's HSE06 repeated 172 sums of the two relaxation energies to 0.3% of their mean in the wider gaps, and to 0.5% in the narrower. In one more it ended in another electronic state, and was 55% higher. A barrier that rests on an extended curve is rough. Searching 61 defects again, with three times the random moves, found a lower state at 7 of their 183 stable charges (4%).", "definitions": "Q is the mass-weighted distance along the straight line from the higher charge's minimum (x = 0) to the lower's (x = 1). A charge's relaxation energy is its energy at the other's structure above its own minimum. Its phonon energy is from the cell's curvature along Q about that minimum, and its Huang–Rhys factor counts the phonons in its relaxation. A barrier on the curves is the least classical energy at which the two states meet, with the carrier at its band's edge. Tunnelling or a crossing off the line can make a real activation energy far lower, and a repulsive centre's field adds to it. Marcus's is (released − λ)²/4λ, for the mean relaxation energy λ, where the two are within twofold. A capture is inverted if it releases more than the final charge's relaxation energy. Light's energies are vertical ones, between the level and that band's edge. They're given where they lie in the gap and both charges keep the carrier on the defect, and don't show that it glows. A width is at half height, for a Gaussian. It takes one vibration along the line for all those in the cell, and so is narrower than they would give wherever soft and stiff ones both take part. A cross-section is for direct capture by many phonons alone, into one final structure, and is the coefficient over √(3kT/m), with the density-of-states mass. It leaves out capture through excited or hydrogen-like states, other vibrations, Auger capture and light, so a real one can be far larger. The carrier is taken to be in its band, though many oxides trap holes by themselves. A host's atom between the sites, with an empty site beside it, has sometimes just swung aside by about 1 Å, with its bonds whole. A small v is a vacancy.", "notes_with_values_in_HSE06_unless_they_name_another_method": ["Some of these results are doubtful; see the notes after them."], "band_gap_eV": {"HSE06": 3.14, "DD-r²SCAN": 3.5, "HISS": 3.68, "r²SCAN": 2.61}, "level_above_valence_band_eV": {"HSE06": 2.98, "DD-r²SCAN": 3.17, "HISS": 3.38, "r²SCAN": 2.58}, "distance_between_the_minima_u½Å": {"HSE06": 1.77, "DD-r²SCAN": 1.77, "HISS": 2.1, "r²SCAN": 1.53}, "longest_move_of_an_atom_Å": {"HSE06": 0.25, "DD-r²SCAN": 0.24, "HISS": 0.29, "r²SCAN": 0.21}, "part_of_each_relaxation_energy_from_ions_beyond_the_cell_eV": 0.09, "states": [{"charge": 0, "net_spin_μB": 1, "structure_in_HSE06": "One O lies between the sites, with 1 C at 1.40 Å and 2 Si at 1.62 to 2.08 Å. One N lies on a 4-fold site of C, with 4 Si at 1.81 to 1.95 Å and 1 O at 2.26 Å. Those two atoms are 2.26 Å apart. Of the host's other atoms, these have drawn apart: Si–C from 1.90 to 2.80 Å.", "relaxation_energy_eV": {"HSE06": 0.85, "DD-r²SCAN": 0.89, "HISS": 1.07, "r²SCAN": 0.74}, "phonon_energy_meV": {"HSE06": 47, "DD-r²SCAN": 48, "HISS": 47, "r²SCAN": 48}, "Huang_Rhys_factor": {"HSE06": 17.0, "DD-r²SCAN": 17.0, "HISS": 22.0, "r²SCAN": 14.0}}, {"charge": -1, "net_spin_μB": 0, "structure_in_HSE06": "One O lies between the sites, with 1 C at 1.41 Å and 1 Si at 1.65 Å. One N lies 0.42 Å from a 4-fold site of C, with 4 Si at 1.76 to 2.24 Å and 1 O at 2.30 Å. Those two atoms are 2.30 Å apart. Of the host's other atoms, these have drawn together: Si–Si from 3.08 to 2.59 Å and Si–Si from 3.08 to 2.50 Å. Of the host's other atoms, these have drawn apart: Si–C from 1.90 to 2.82 Å.", "relaxation_energy_eV": {"HSE06": 0.44, "DD-r²SCAN": 0.49, "HISS": 0.6, "r²SCAN": 0.38}, "phonon_energy_meV": {"HSE06": 39, "DD-r²SCAN": 40, "HISS": 40, "r²SCAN": 39}, "Huang_Rhys_factor": {"HSE06": 9.8, "DD-r²SCAN": 11.0, "HISS": 13.0, "r²SCAN": 8.2}}], "electron_capture": {"reaction": "N_C–O_i(0) + e⁻ → N_C–O_i(-1)", "centre": "neutral", "energy_released_eV": {"HSE06": 0.16, "DD-r²SCAN": 0.33, "HISS": 0.3, "r²SCAN": 0.02}, "barrier_on_the_curves_eV": {"HSE06": 0.08, "DD-r²SCAN": 0.03, "HISS": 0.07}, "Marcus's_barrier_eV": {"HSE06": 0.09, "DD-r²SCAN": 0.05, "HISS": 0.08, "r²SCAN": 0.13}, "absorbed_light_that_frees_the_carrier_eV": {"HSE06": 1.01, "DD-r²SCAN": 1.22, "HISS": 1.37, "r²SCAN": 0.76}, "direct_multiphonon_cross_section_at_300_K_cm²": {"HSE06": 3e-15, "DD-r²SCAN": 2.6e-14, "HISS": 6.1e-15, "r²SCAN": 3e-16}, "its_range_among_the_hybrids_in_decades": 0.9, "in_HSE06": {"coupling_eV_per_u½Å": 0.09, "coupling_taken_at": "N_C–O_i(-1)", "Sommerfeld_factor_at_300_K": 1.0, "coefficient_at_300_K_cm³_per_s": 5.9e-08, "cross_section_cm²": {"150 K": 1.9e-15, "450 K": 3.9e-15}, "its_activation_energy_near_300_K_eV": 0.02}}, "hole_capture": {"reaction": "N_C–O_i(-1) + h⁺ → N_C–O_i(0)", "centre": "attractive", "energy_released_eV": {"HSE06": 2.98, "DD-r²SCAN": 3.17, "HISS": 3.38, "r²SCAN": 2.58}, "barrier_rests_on_an_extended_curve_in": "HSE06, DD-r²SCAN, HISS and r²SCAN", "Marcus's_barrier_eV": {"HSE06": 2.11, "DD-r²SCAN": 2.22, "HISS": 1.95, "r²SCAN": 1.84}, "emitted_light_eV": {"HSE06": 2.13, "DD-r²SCAN": 2.28, "HISS": 2.31, "r²SCAN": 1.85}, "its_width_at_0_K_eV": {"HSE06": 0.52, "DD-r²SCAN": 0.54, "HISS": 0.54, "r²SCAN": 0.52}, "doubts_on_the_cross_section": "In HSE06 the capture releases over three times its relaxation energy, where one vibration gives far too little, and other routes usually take over. An attractive centre often captures much faster through its hydrogen-like states.", "direct_multiphonon_cross_section_at_300_K_cm²": {"HSE06": 3.2e-24, "DD-r²SCAN": "under 1e-24", "HISS": "under 1e-24", "r²SCAN": 5.7e-22}, "in_HSE06": {"coupling_eV_per_u½Å": 0.021, "coupling_taken_at": "N_C–O_i(0)", "Sommerfeld_factor_at_300_K": 13.0, "coefficient_at_300_K_cm³_per_s": 2.9e-17, "cross_section_cm²": {"150 K": "under 1e-24", "450 K": 2.9e-23}, "its_activation_energy_near_300_K_eV": 0.11}}, "agreement_between_methods": {"the_level_lies": {"in the gap's upper half": "HSE06, DD-r²SCAN, HISS and r²SCAN"}, "the_lower_barrier_on_the_curves_is": {"the electron's": "HSE06, DD-r²SCAN, HISS and r²SCAN"}, "the_electron's_capture_is": {"not inverted": "HSE06, DD-r²SCAN, HISS and r²SCAN"}, "the_hole's_capture_is": {"inverted": "HSE06, DD-r²SCAN, HISS and r²SCAN"}, "range_of_λ_among_the_hybrids_as_percent_of_its_mean": 26}, "atoms_in_HSE06": {"orbital_that_takes_the_carrier": "By Löwdin's projections at x = 0.5 and one k-point, which can make like atoms differ, it has 30% on Si1 (mostly p), 9% on N1 (mostly p) and 6% on Si2 (mostly p), and 12% on the half of the atoms that is furthest from the defect.", "bonds_and_near_distances_that_change_most_Å_from_0_to_-1": ["Si1–N1 1.949 → 2.236", "Si1–Si2 2.722 → 2.501", "C2–Si2 1.871 → 1.989", "Si6–Si1 2.699 → 2.590", "Si1–Si7 2.700 → 2.595", "Si4–N1 1.865 → 1.761"], "columns": "atom | place at x = 0, in Å from the defect's middle | move to x = 1, in Å | moments at x = 0 and 1, in μB | Bader charges likewise", "nearest_atoms": ["N1 | 0.60 -0.35 -0.89 | 0.21 -0.11 0.07 | 0.06 0.00 | -2.40 -2.35", "O1 | -0.60 0.35 0.89 | 0.00 -0.01 -0.09 | 0.01 0.00 | -1.49 -1.46", "C1 | -1.10 0.64 2.17 | 0.01 -0.01 -0.08 | 0.00 0.00 | -1.57 -1.59", "Si1 | -1.07 0.62 -0.63 | -0.06 0.03 -0.09 | 0.23 0.00 | 2.62 1.96", "Si2 | 0.46 -0.27 -2.70 | -0.12 0.07 0.14 | 0.07 0.00 | 2.90 2.81", "Si3 | 0.48 -2.02 -0.09 | 0.04 -0.01 0.01 | 0.02 0.00 | 2.89 2.92", "Si4 | 1.99 0.60 -0.09 | 0.04 -0.03 0.01 | 0.02 0.00 | 2.88 2.92", "Si5 | 0.47 -0.28 2.56 | 0.00 0.00 -0.03 | 0.00 0.00 | 2.90 2.89", "C2 | 2.00 -1.16 -3.26 | -0.04 0.03 0.02 | 0.01 0.00 | -2.87 -2.82", "Si6 | -2.63 -0.26 -2.65 | 0.01 0.00 0.02 | 0.06 0.00 | 2.86 2.85", "Si7 | -1.09 2.41 -2.65 | 0.01 -0.01 0.02 | 0.06 0.00 | 2.86 2.85"]}, "curves_in_HSE06": {"columns": "x | Q in u½Å | the cell's energy in eV above its own minimum, of N_C–O_i(0) | of N_C–O_i(-1). Brackets mark a point that the curve leaves out, as one charge's electrons are changing their state there or before it, and a dash one that wasn't obtained.", "points": ["-1.56 | -2.76 | 2.687 | –", "-1.20 | -2.13 | 1.436 | (1.941)", "-0.83 | -1.46 | 0.628 | (1.142)", "-0.42 | -0.75 | 0.153 | (0.667)", "0.00 | 0.00 | 0.000 | 0.352", "0.25 | 0.44 | 0.050 | 0.219", "0.50 | 0.89 | 0.195 | 0.110", "0.75 | 1.33 | 0.433 | 0.031", "1.00 | 1.77 | 0.763 | 0.000", "1.55 | 2.74 | 1.812 | 0.209", "1.90 | 3.36 | 2.729 | 0.631", "2.29 | 4.05 | (3.945) | 1.420", "2.68 | 4.75 | (5.172) | 2.613"]}, "host_crystal": {"primitive_cell_Å": ["3.0779 0.0000 0.0000", "-1.5390 2.6655 0.0000", "0.0000 0.0000 10.0772"], "supercell_matrix": [[0, 4, 0], [2, -1, -1], [-5, -2, 0]], "nearest_image_Å": 12.3, "means_over_directions_in_r²SCAN": {"optical_permittivity": 6.64, "static_permittivity": 10.0, "mean_longitudinal_optical_phonon_meV": 121}, "masses_of_one_band_and_valley_in_HSE06": {"electron": {"density_of_states": 0.35, "harmonic_mean": 0.34}, "hole": {"density_of_states": 1.6, "harmonic_mean": 0.68}}}, "notes_on_the_results": {"notes_with_values_in_HSE06_unless_they_name_another_method": ["N_C–O_i(0) is never the lowest charge (a negative U), by at least 0.82 eV: +1 and -1 are equal at 1.90 eV from the valence band's edge, though their lowest states and its own aren't all on one kind of site.", "This N_C–O_i(-1) lies 1.91 eV above the lowest that was found at that charge, and so is metastable. The level between the two charges' lowest states is at 1.08 eV from the valence band's edge."]}, "run_times": ["HSE06 relaxation and search for lower electronic states in our DFT code, 4 runs (161 atoms): 26 to 45 s each on one H100.", "HSE06 in our DFT code: both charges' relaxations, the points of both curves, and the searches for lower electronic states (161 atoms): 216 s on one H100.", "HSE06 relaxation of the perfect supercell, and band edges in the primitive cell, in our DFT code (160 atoms): 17 s on one H200.", "HSE06 electron–phonon couplings with the band edges in our DFT code (161 atoms): 153 s on one H100.", "DD-r²SCAN in our DFT code: both charges' relaxations, the points of both curves, and the searches for lower electronic states (161 atoms): 372 s on one H100.", "DD-r²SCAN relaxation of the perfect supercell, and band edges in the primitive cell, in our DFT code (160 atoms): 22 s on one H200.", "HISS in our DFT code: both charges' relaxations, the points of both curves, and the searches for lower electronic states (161 atoms): 310 s on one H100.", "HISS relaxation of the perfect supercell, and band edges in the primitive cell, in our DFT code (160 atoms): 24 s on one H200.", "r²SCAN in our DFT code: both charges' relaxations, the points of both curves, and the searches for lower electronic states (161 atoms): 1,994 s on 32 vCPUs (Intel Xeon Platinum 8488C).", "r²SCAN relaxation of the perfect supercell, and band edges in the primitive cell, in our DFT code (160 atoms): 27 s on 32 vCPUs (AMD EPYC)."]}